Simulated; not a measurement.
{"formula": "LaPd3Au9", "space_group": "C2/m", "property": "optical response and colour of a metal", "method": {"name": "r²SCAN", "program": "dft", "known_error": "In our tests on 21 metals, its reflectance near 633 nm missed the measured one by 4 percentage points in the median, but by 19 to 28 in copper, TiN and AuAl₂, and in an earlier test by 38 in VN."}, "notes": ["The spectrum is that of independent particles, without local fields or spin–orbit coupling. The free electrons' damping isn't calculated, but taken as 0.1 eV. The transitions between bands are smeared by 0.1 eV, and their lifetimes, which would smooth peaks and dips, are left out.", "A reflectance is a flat surface's at normal incidence, and the colour is that of its mirror reflection in daylight. They and ε are means over polarisations. The film is free-standing and has that mean ε, and the sunlight is AM1.5G. The sphere is far smaller than the wavelength, and a value for a range is a mean over photon energy.", "r²SCAN puts the filled d bands of Au too high, so any transitions from them begin too low, in a true metal by some tenths of an eV. r²SCAN misplaces the f levels of La, so the transitions from or to them are unreliable.", "The lowest plasmon is taken as the first energy at which ε₁ rises through zero with an ε₂ under 2, or under 5 if that zero is sharp."], "values": {"unscreened_plasma_energy_of_free_electrons_eV": 4.32, "least_unscreened_plasma_energy_over_polarisations_eV": 3.6, "polarisation_of_plasmon_and_onset": "in the direction in which the crystal conducts best", "lowest_plasmon_eV": null, "interband_onset_eV": null, "reflectance_percent": {"450 nm": 51, "550 nm": 56, "633 nm": 56, "650 nm": 56}, "permittivity_at_633_nm": {"ε1": -2.4, "ε2": 19}, "interband_ε2": {"0.5 eV": 64, "0.75 eV": 46, "1 eV": 33, "1.25 eV": 25, "1.5 eV": 19, "2 eV": 19, "3 eV": 12, "5 eV": 5.6}, "plasmonic_quality_−ε1/ε2_at_633_nm": 0.13, "colour_CIELAB": {"L*": 79, "a*": -1, "b*": 4, "C*": 4}, "sunlight_absorbed_by_an_opaque_piece_percent": 39, "daylight_through_a_10_nm_film_percent": 25, "width_of_hyperbolic_range_eV": 0.0, "absorption_of_a_small_sphere_in_water_um2_per_um3": {"400 to 700 nm": 18, "700 to 1350 nm": 5.6}, "mean_interband_ε2_from_800_to_2500_nm": 35}, "structure": {"cell": {"a": 5.658, "b": 13.028, "c": 7.104, "beta": 112.37}, "sites": [["La", "2a", 0, 0, 0], ["Pd", "2c", 0, 0, 0.5], ["Pd", "4e", 0.25, 0.25, 0], ["Au", "2d", 0, 0.5, 0.5], ["Au", "8j", 0.1087, 0.3909, 0.2155], ["Au", "8j", 0.1556, 0.1729, 0.3389]], "relaxed_in": "r²SCAN", "starting_structure": "a calculated one from the Alexandria database"}, "ground_state": {"method": "r²SCAN", "program": "dft", "energy_above_hull_meV_per_atom": 19, "magnetic_order": "none"}, "notes_on_the_results": {"notes": ["The free electrons' plasma energy is 4.32 eV (4.8 nearly perpendicular to the ab plane, 4.5 along b and 3.6 at 3° from a). The plasmon is given for light polarised in the direction in which the crystal conducts best. That polarisation's ε₁ first rises through zero at 7.17 eV, but with an ε₂ of 3.3 that is too damped to count as a plasmon. With such a loss a zero counts only if its width is under a fifth of its energy, and this one's width is 5.35 eV. That polarisation has no plasmon up to 24 eV.", "For light polarised in the direction in which the crystal conducts best, the ε₂ of the transitions between bands is already over 1 at 0.3 eV, the lowest energy that is looked at, so no onset is given.", "At 633 nm, depending on the polarisation, the reflectance runs from 54 to 58%, a contrast of 5 points by the unrounded values.", "The absorption of a small sphere of it in water has no strong, clear peak between 0.5 and 5 eV, but rises to 89 μm² per μm³ by 5 eV. The sphere's plasmon needs ε₁ near −3.5 and a small ε₂.", "From 7.07 eV to 8 eV, the highest that is looked at, ε₁ is negative for one polarisation and positive for another, and that is the widest of several such stretches. But to count as hyperbolic it has to be larger in size than ε₂ in both, and no such range is 0.05 eV wide. Within that stretch it comes nearest at 7.68 eV, where ε is −0.21 + 3.0i at 7° from a and 0.21 + 3.2i nearly perpendicular to the ab plane."]}, "run_times": {"this_property": ["r²SCAN single point with independent-particle optics (13 atoms, 288 k-points, 218 bands, k·p interpolation between the k-points): 2.7 min on 16 vCPUs (Intel Xeon)."]}}